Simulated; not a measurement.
{"formula": "Sc2HfVO6", "space_group": "R3", "property": "electronic permittivity and Born charges", "method": {"name": "HSE06 perturbation theory, with the ions held, on the structure from r²SCAN+U (U = 1 eV on V), in its magnetic order and averaged over that order's domains", "program": "dft", "known_error": "In our tests of HSE06 on 15 magnetic insulators, beside four in which it gave no value or didn't finish, the electronic permittivity was typically 6% from the measured one, and no crystal's mean error was much over 10%, except in two compounds of Eu, whose values were 20 and 51% too high."}, "notes": ["The indices and the reflectance, at normal incidence, hold well below the gap and above the vibrations, and the polarisability is by Clausius and Mossotti's relation. A single permittivity is a mean over directions, and the single index and the reflectance follow from the mean electronic permittivity. The principal indices are listed lowest first, and the birefringence is their spread.", "Tensors have x along a and y in the plane of a and b, and a Born tensor is that of the atom at its site's listed position, with a row for each direction of the field. An element's sites are numbered in the structure's order.", "The structure's stability wasn't tested in HSE06.", "The values leave out spin–orbit coupling.", "The remaining notes are on the crystal's structure and ground state.", "In our tests on oxides, the gap in r²SCAN with a U missed measured ones by 0.5 eV on average, and was about as often too wide as too narrow.", "r²SCAN+U can choose the wrong magnetic order, or give one to a crystal that really has none."], "values": {"electronic_permittivity": 4.38, "refractive_index": 2.09, "principal_refractive_indices": [2.061, 2.11, 2.11], "birefringence": 0.05, "reflectance_below_the_gap": 0.125, "electronic_polarisability_Å3_per_formula_unit": 14.9, "electronic_permittivity_tensor": [[4.45, 0, 0], [0, 4.45, 0], [0, 0, 4.25]], "born_charges_e": [{"site": "Sc1", "mean": 4.01, "tensor": [[4.09, -0.02, 0], [0.02, 4.09, 0], [0, 0, 3.86]]}, {"site": "Sc2", "mean": 3.85, "tensor": [[4.01, 0.15, 0], [-0.15, 4.01, 0], [0, 0, 3.52]]}, {"site": "Hf", "mean": 5.03, "tensor": [[5.14, 0.02, 0], [-0.02, 5.14, 0], [0, 0, 4.81]]}, {"site": "V", "mean": 1.7, "tensor": [[1.7, -0.04, 0], [0.04, 1.7, 0], [0, 0, 1.7]]}, {"site": "O1", "mean": -2.43, "tensor": [[-2.51, 0.4, -0.42], [0.39, -2.38, -0.41], [-0.44, -0.36, -2.4]]}, {"site": "O2", "mean": -2.44, "tensor": [[-2.32, 0.14, 0.59], [0.22, -2.76, -0.45], [0.77, -0.63, -2.23]]}]}, "structure": {"cell": {"a": 5.333, "c": 14.326}, "sites": [["Sc", "3a", 0, 0, 0], ["Sc", "3a", 0, 0, 0.4956], ["Hf", "3a", 0, 0, 0.2076], ["V", "3a", 0, 0, 0.7025], ["O", "9b", 0.0061, 0.7091, 0.1052], ["O", "9b", 0.0312, 0.3581, 0.2695]], "relaxed_in": "r²SCAN+U (U = 1 eV on V)", "starting_structure": "a calculated one from the Alexandria database"}, "ground_state": {"method": "r²SCAN+U", "program": "dft", "energy_above_hull_meV_per_atom": 47, "magnetic_order": "antiferromagnetic"}, "run_times": {"this_property": ["HSE06 single point (20 atoms, 18 k-points, spin-polarised): 1.9 min on 16 vCPUs (Intel Xeon).", "HSE06 DFPT permittivity and Born charges with their ground state (20 atoms, 18 k-points, further k-points of its own for the field's response, spin-polarised): 8.8 min on 16 vCPUs (Intel Xeon).", "Together these used 2.8 vCPU-hours."]}}